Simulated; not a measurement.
{"formula": "ScNi4Zn", "space_group": "F-43m", "property": "optical response and colour of a metal", "method": {"name": "r²SCAN", "program": "dft", "known_error": "In our tests on 21 metals, its reflectance near 633 nm missed the measured one by 4 percentage points in the median, but by 19 to 28 in copper, TiN and AuAl₂, and in an earlier test by 38 in VN."}, "notes": ["The spectrum is that of independent particles, without local fields or spin–orbit coupling. The free electrons' damping isn't calculated, but taken as 0.1 eV. The transitions between bands are smeared by 0.1 eV, and their lifetimes, which would smooth peaks and dips, are left out.", "A reflectance is a flat surface's at normal incidence, and the colour is that of its mirror reflection in daylight. They and ε are means over polarisations. The film is free-standing and has that mean ε, and the sunlight is AM1.5G. The sphere is far smaller than the wavelength, and a value for a range is a mean over photon energy. The dip is the lowest clear local minimum from 390 to 750 nm, and its place is only rough.", "The lowest plasmon is taken as the first energy at which ε₁ rises through zero with an ε₂ under 2, or under 5 if that zero is sharp. The strongest peak of energy loss can lie far higher. Over 8 eV ε₁ often grazes zero, so the plasmon can be many eV wide, and another zero could have counted. Its energy hasn't been tested against measurement."], "values": {"unscreened_plasma_energy_of_free_electrons_eV": 4.03, "lowest_plasmon_eV": 12.32, "interband_onset_eV": null, "reflectance_percent": {"450 nm": 49, "550 nm": 62, "633 nm": 72, "650 nm": 74}, "permittivity_at_633_nm": {"ε1": -15, "ε2": 16}, "dip_in_reflectance": {"wavelength_nm": 390, "reflectance_percent": 42}, "interband_ε2": {"0.5 eV": 79, "0.75 eV": 76, "1 eV": 44, "1.25 eV": 44, "1.5 eV": 37, "2 eV": 15, "3 eV": 10, "5 eV": 8.5}, "plasmonic_quality_−ε1/ε2_at_633_nm": 0.91, "colour_CIELAB": {"L*": 83, "a*": 3, "b*": 12, "C*": 12}, "sunlight_absorbed_by_an_opaque_piece_percent": 35, "daylight_through_a_10_nm_film_percent": 29, "absorption_of_a_small_sphere_in_water_um2_per_um3": {"400 to 700 nm": 20, "700 to 1350 nm": 3.5}, "mean_interband_ε2_from_800_to_2500_nm": 58}, "structure": {"cell": {"a": 6.689}, "sites": [["Sc", "4a", 0, 0, 0], ["Ni", "16e", 0.6241, 0.6241, 0.6241], ["Zn", "4c", 0.25, 0.25, 0.25]], "relaxed_in": "r²SCAN", "starting_structure": "a calculated one, made by putting other elements into a structure from the Materials Project or the Crystallography Open Database and relaxing it with the learned potential PET-OMat"}, "ground_state": {"method": "r²SCAN", "program": "dft", "energy_above_hull_meV_per_atom": 0, "magnetic_order": "none"}, "notes_on_the_results": {"notes": ["The mean ε₁ first rises through zero at 0.39 eV, but with an ε₂ of 58 that is too damped to count as a plasmon. The lowest zero that is sharp, or has little loss, is the plasmon at 12.32 eV.", "Up to 8 eV, the mean ε₂ of the transitions between bands has a local peak of 101 at 0.6 eV. It is already over 1 at 0.3 eV, the lowest energy that is looked at, so no onset is given. A clear window, in which it stays under 1 just above the plasmon, is looked for only where the plasmon lies under 5 eV.", "Between 0.5 and 5 eV, a small sphere of it in water absorbs with its most prominent peak at 4.32 eV, where its cross-section for each volume is 46 μm² per μm³ and ε is −1.2 + 9.6i. By 5 eV that cross-section has risen further, to 62. The sphere's plasmon needs ε₁ near −3.5 and a small ε₂."]}, "run_times": {"this_property": ["r²SCAN single point with independent-particle optics (6 atoms, 9×9×9 k-mesh, 98 bands, k·p interpolation between the k-points): 37 s on 4 vCPUs (AMD EPYC)."]}}